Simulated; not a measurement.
{"formula": "Na2LiP", "space_group": "P6_3/mmc", "property": "Bader charges", "method": {"name": "r²SCAN, with Bader's analysis of the density", "program": "our DFT code", "known_error": "In our tests on over 100 crystals, our DFT code's and VASP's mean charges of an element differed by 0.01 e in the median, and by about 0.3 e at most, in perchlorates, where our DFT code's match a calculation with all the electrons."}, "notes": ["A Bader charge is not an oxidation state: in a salt it's usually smaller, and in an alloy it also counts how the atoms share the space.", "Our own script averages the atoms' charges, and gives any maximum of the density on a bond between two like atoms of a non-metal or metalloid to those atoms.", "The remaining notes are on the crystal's structure and ground state.", "The gap in r²SCAN is typically 20 to 30% too narrow, by our tests."], "values": {"mean_charges_e": {"Na": 0.78, "Li": 0.86, "P": -2.42}, "mean_basin_volumes_Å3": {"Na": 10.4, "Li": 4.3, "P": 54.8}}, "structure": {"cell": {"a": 4.548, "c": 8.923}, "sites": [["Na", "4f", "1/3", "2/3", 0.5862], ["Li", "2b", 0, 0, 0.25], ["P", "2c", "1/3", "2/3", 0.25]], "relaxed_in": "r²SCAN", "starting_structure": "a calculated one, made by putting other elements into a structure from the Materials Project or the Crystallography Open Database and relaxing it with the learned potential PET-OMat"}, "ground_state": {"method": "r²SCAN", "program": "our DFT code", "energy_above_hull_meV_per_atom": 0, "magnetic_order": "none"}, "run_times": {"this_property": ["Our DFT code, r²SCAN single point with Bader charges (8 atoms, 320 k-points): 5 s on 4 vCPUs (AMD EPYC)."]}}